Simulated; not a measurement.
{"fragment": "Ta(CH3)3Cl", "formula": "TaC3H9Cl", "face": "ε-TaN(10-11)", "about": "Part of a network of reactions for the thermal atomic layer deposition of TaN on itself. The slab was cut from the crystal at rev-vdW-DF2's lattice (a = 5.210, c = 2.913 Å), and is 9.2 Å thick, with its lowest 58% of atoms held and N outermost. In rev-vdW-DF2 it had the lowest surface energy of 12 endings with the film's own formula, of 4 low-index faces that aren't polar, each in its smallest cell. In rev-vdW-DF2's tests of this slab with Cl, CO and an adatom, a finer k-mesh than the energies' moved an energy of adsorption by up to 0.02 eV (0.7%), a wider cell (where the site was the same) by 0.006 eV (0.3%), and more held layers by 0.03 eV (1.1%), where the percentages are of those energies' mean size. Vibrations are taken on a rigid slab, so by the reduced mass the stretch of a bond to one of its N, other than H's, can be a quarter or more too low. The film is taken to be this form of the crystal, though it may grow in another, or be amorphous.", "method": "Plane-wave PAW DFT. rev-vdW-DF2 made the structures and vibrations, from starts that learned potentials proposed, and r²SCAN+rVV10, optB88-vdW and RPBE are single points on those structures. optB88-vdW is close kin to rev-vdW-DF2, so their agreement shows little, and RPBE has no dispersion, so it binds large fragments too weakly. A star marks what is adsorbed. Each fragment is alone in its cell on a clean face, where a film that grows is crowded and rough. Energies are electronic, with no zero-point energy unless they say so. The slab is Ta48N48, with its lowest 56 atoms held, in a cell of 1.12 nm² by 27.5 Å, with a dipole correction. Its k-mesh is 2×2 shifted for structures and 3×3 shifted for energies, which are extrapolated from a Gaussian smearing of 0.2 eV. Each energy had a search for lower electronic states. rev-vdW-DF2's also tested for a magnet, and the other methods have spin only where it found one. Free molecules and solids were relaxed in rev-vdW-DF2 too, in cells and meshes of their own, and each method has one cutoff for them and the slab. Atoms count as bonded within 1.22 times the sum of their covalent radii plus 0.1 Å, and hollows of different stacking aren't told apart. Wavenumbers are with the slab held still, so by the reduced mass the stretch of a bond to one of its atoms is too low, by up to about half where that atom is much the lighter.", "search": "The learned potential PET-MAD relaxed 112 starts, which were made by docking it at random sites. It then tried 96 changes to the lowest. Another learned potential relaxed 144 more starts. DFT relaxed 5 of the proposed structures.", "known_errors": ["Against 9 binding energies of H, O and small molecules on Ru, Rh and Ir, derived from measurements, the mean absolute error was 0.33 eV (29% of the mean size) in rev-vdW-DF2, 0.49 (43%) in r²SCAN+rVV10, 0.33 (29%) in optB88-vdW and 0.29 (25%) in RPBE. In rev-vdW-DF2, all of them were too strong. RPBE's error is mostly that of NH₃ and two alkanes, which it binds too weakly or not at all. In rev-vdW-DF2, 7 differences between them of over 0.2 eV (0.61 on average) were 25% off, and 100% had the right sign. So rev-vdW-DF2 missed our pass mark (0.2 eV and 25%, with differences under 50% off and 85% right in sign). Trends between faces are barely tested. No measured case had a halogen, a precursor or a large ligand, or was on Mo or a compound.", "In all 26 whole reactions that were checked against tabulated enthalpies (of metal halides, carbonyls and RuO₄), all four methods put the way from the gaseous precursor to the film too far uphill, by a mean 1.6 to 1.9 eV a molecule (47% to 57% of the mean size). Their spread doesn't show this error, and how it's shared among the steps is unknown.", "A random 75 early fragments were searched again, about three times as hard and from another seed. In rev-vdW-DF2 that found a state over 0.1 eV lower (3% of a mean formation energy) in 6 of them, by at most 0.8 eV. The larger ones among them had had about 50 to 65 starts on PET-MAD, where later ones have 112."], "first_starts_that_became_something_else_on_PET-MAD": {"Ta(CH3)3* + Cl*": 24, "Ta(CH3)2Cl* + CH3*": 12}, "formation_energy_eV": {"reaction": "Ta(solid) + 3 CH4(g) + HCl(g) → Ta(CH3)3Cl* + 2 H2(g)", "rev-vdW-DF2": -1.43, "r²SCAN+rVV10": -1.79, "optB88-vdW": -1.69, "RPBE": 0.11, "range": "1.90 eV, 151% of their mean size (0.36 eV without RPBE)", "signs": "differ, but only by RPBE's"}, "in_rev-vdW-DF2": {"bonded": "Ta to 1 N and 3 Ta; C to 1 Ta; H to 1 Ta; Cl to 1 Ta", "bonds_to_the_slab_Å": {"Ta1–N(s)": [2.16], "Ta1–Ta(s)": [2.9, 3.07, 3.57], "C2–Ta(s)": [2.39], "H3–Ta(s)": [2.09], "Cl14–Ta(s)": [2.47]}, "own_bonds_Å": {"Ta1–C2": 2.25, "C2–H3": 1.15, "Ta1–C6": 2.23, "Ta1–C10": 2.17, "Ta1–Cl14": 2.52}, "bader_charge_e": -0.28, "bader_charges_e": {"Ta1": 1.77, "C2": -0.57, "C6": -0.4, "C10": -0.4, "Cl14": -0.63}, "work_function_eV": {"clean": 4.28, "with_it": 4.31}, "d_band_centre_of_the_bonded_atoms_when_clean_eV": 0.88, "largest_move_of_a_slab_atom_Å": 0.12, "wavenumbers_cm-1": "59 69 77 102 122 142 155 175 217 236 261 267 288 333 365 420 445 486 524 593 608 641 683 704 1118 1163 1277 1285 1346 1352 1393 1403 1430 2415 2859 2907 2934 2944 2969 2979 2996 3005", "poses_and_their_eV_above_it_on_the_structures_mesh": [["Ta to 2 N and 3 Ta; C to 1 Ta (×2); H to 1 Ta; Cl to 2 Ta", 0.0], ["Ta to 1 N and 3 Ta; C to 1 Ta; H to 1 Ta; Cl to 1 Ta", 0.0], ["Ta to 1 N and 4 Ta; C to 1 Ta (×2); H to 1 Ta; Cl to 1 Ta", 0.13]], "structure_Å": "Ta1 0.00 0.00 1.53; C2 -1.12 -1.93 1.82; H3 -1.47 -2.90 1.29; H4 -0.52 -2.37 2.64; H5 -2.07 -1.56 2.23; C6 -0.47 0.13 3.70; H7 -0.02 -0.73 4.23; H8 -1.56 0.11 3.91; H9 -0.07 1.05 4.16; C10 2.02 0.32 2.25; H11 2.79 0.29 1.46; H12 2.05 1.30 2.77; H13 2.25 -0.46 3.00; Cl14 -1.29 2.15 1.75; Ta(s) 0.68 0.39 -1.27; Ta(s) -0.54 2.91 -0.48; Ta(s) -0.61 -2.22 -0.50; N(s) 1.10 -1.19 0.10"}, "doubts": ["Some of these results are doubtful; see the notes after them."], "notes_on_the_results": {"doubts": ["In DFT 2 of its 5 starts didn't stay whole, and the lowest of those became Ta(CH3)3* + Cl*, so this minimum may be a high and short-lived one, whose energy is no guide to how strongly the face binds it."]}, "run_times": ["a search for a fragment's poses with the learned potential PET-MAD (110 atoms): 1,296 s on 16 vCPUs (AMD EPYC).", "relaxations with a learned potential, and not DFT (110 atoms): 35 s on one shared H100.", "rev-vdW-DF2 relaxation of a slab, 6 runs (96 to 110 atoms): 72 to 1,133 s each on 16 vCPUs (AMD EPYC, Intel Xeon).", "rev-vdW-DF2 single point on a slab, with a search for lower electronic states, 4 runs (96 to 110 atoms): 88 to 1,113 s each on 16 vCPUs (AMD EPYC, Intel Xeon).", "r²SCAN+rVV10 single point on a slab, with a search for lower electronic states, 2 runs (96 to 110 atoms): 280 to 412 s each on 16 vCPUs (AMD EPYC, Intel Xeon).", "optB88-vdW single point on a slab, with a search for lower electronic states, 2 runs (96 to 110 atoms): 127 to 222 s each on 16 vCPUs (AMD EPYC, Intel Xeon).", "RPBE single point on a slab, with a search for lower electronic states, 2 runs (96 to 110 atoms): 103 to 143 s each on 16 vCPUs (AMD EPYC, Intel Xeon).", "rev-vdW-DF2 force constants of an adsorbate by finite differences in the DFT code, 3 runs (110 atoms): 884 to 2,764 s each on 16 vCPUs (AMD EPYC, Intel Xeon)."]}